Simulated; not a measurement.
{"formula": "Sr2CdWO6", "space_group": "Fm-3m", "property": "relaxed structure and formation energy", "method": {"name": "r²SCAN", "program": "dft", "known_error": "On oxides and halides in our tests, it missed measured formation enthalpies by 0.07 eV per atom and volumes by 1% on average. Its competing phases and elements may have used any of our builds. Put on one zero, their energies agreed within 0.13 meV per atom in nine of ten, but about one magnetic run in fifty ended in another state."}, "notes": ["A learned potential took the relaxation's first steps, and DFT finished it. No distortion of lower symmetry was looked for, except any that an order of spins or orbitals brings, so the crystal may be unstable against one.", "The values with spin–orbit coupling rest on a further run, with no atom moved. All the others leave it out.", "The hull is built from a list of measured and predicted phases of these elements, in the same method. Most of those were relaxed by a learned potential and then loosely by DFT, which in a few left the potential's cell as it was.", "In our tests the cohesive energies of 22 transition metals missed by 0.4 eV per atom on average, and a compound carries its elements' errors in proportion.", "The formation energy is relative to fcc Sr (ferromagnetic in r²SCAN, unlike the real metal; the moments lower that metal by about 8 meV per Sr atom), hcp Cd, bcc W and O₂ molecules.", "A real form can lie above another if it is made at high pressure or temperature. DFT can also misrank two forms, as r²SCAN puts rutile above anatase, and hcp Co above bcc.", "In a wide-gap oxide of Ti, V, Nb, Ta, Mo or W, the gap in r²SCAN is typically 0 to 15% below the measured edge of absorption, by our tests.", "With spin–orbit coupling a gap in r²SCAN is usually too narrow, so it needn't be nearer the real one than the gap without."], "values": {"formation_energy_eV_per_atom": -2.565, "energy_above_hull_meV_per_atom": 69, "cohesive_energy_eV_per_atom": 5.53, "band_gap_eV": 3.41, "gap_is_direct": false, "least_direct_gap_eV": 3.57, "density_g_per_cm3": 6.77, "volume_Å3_per_atom": 13.92, "magnetic_order": "none", "formation_energy_with_spin_orbit_eV_per_atom": -2.559, "band_gap_with_spin_orbit_eV": 3.29, "least_direct_gap_with_spin_orbit_eV": 3.37, "dimensions_of_bonding": 3, "is_polar": false, "nearest_neighbours_Å": {"W–O": 1.91, "Cd–O": 2.21, "Sr–O": 2.91}, "neighbours": {"Sr": "12 O at 2.91 Å [SrO₁₂ cuboctahedron]", "Cd": "6 O at 2.21 Å [CdO₆ octahedron]", "W": "6 O at 1.91 Å [WO₆ octahedron]", "O": "1 W at 1.91 Å, 1 Cd at 2.21 Å (W–O–Cd 180°) and 4 Sr at 2.91 Å"}, "shortest_distances_of_other_pairs_Å": {"Sr–Cd": 3.56, "Sr–W": 3.56}, "lowest_mixture_of_other_formulas": [{"formula": "Sr2WO5", "space_group": "C2/m", "share_of_atoms": 0.8, "formation_energy_eV_per_atom": -2.97, "structure_is_from": "our own calculations"}, {"formula": "CdO", "space_group": "Fm-3m", "share_of_atoms": 0.2, "formation_energy_eV_per_atom": -1.257, "structure_is_from": "the Materials Project"}], "energy_above_that_mixture_meV_per_atom": 63}, "structure": {"cell": {"a": 8.227}, "sites": [["Sr", "8c", 0.25, 0.25, 0.25], ["Cd", "4a", 0, 0, 0], ["W", "4b", 0.5, 0.5, 0.5], ["O", "24e", 0.2682, 0, 0]], "relaxed_in": "r²SCAN", "before_relaxation": {"source": "a calculated one from the Materials Project", "space_group": "Fm-3m", "cell": {"a": 8.355}, "sites": [["Sr", "8c", 0.25, 0.25, 0.25], ["Cd", "4a", 0, 0, 0], ["W", "4b", 0.5, 0.5, 0.5], ["O", "24e", 0.2676, 0, 0]]}}, "notes_on_the_results": {"notes": ["Through its 12 O, Sr shares faces with 6 Sr, 4 Cd and 4 W, and corners with 12 Sr. Through its 6 O, Cd shares faces with 8 Sr, and corners with 6 W. Through its 6 O, W shares faces with 8 Sr, and corners with 6 Cd.", "The crystal lies 69 meV per atom above another structure of this formula, one from the Materials Project in space group P2_1/c. That structure has a formation energy of −2.634 eV per atom and 13.7 Å³ per atom, and is listed with 20 atoms in its primitive cell. On its own mesh of k-points, that structure's gap is 3.7 eV in r²SCAN. The Materials Project or the COD lists a sample in that space group.", "The relaxed crystal is itself among the listed phases, one from the Materials Project, and the Materials Project or the COD lists a sample in its space group.", "No moments survive from a start with parallel spins.", "The band gap is indirect, from L to X. The least direct gap lies at L."]}, "run_times": {"relaxation_and_ground_state": ["The learned potential PET-MAD, first guess at the structure, which DFT may not use (10 atoms): 14 s on 4 vCPUs (AMD EPYC).", "r²SCAN single point, 3 runs (10 atoms): from 6 s (4×4×4 k-mesh) to 8 s (7×7×7 k-mesh) on 4 vCPUs (AMD EPYC), summing to 22 s.", "r²SCAN relaxation (10 atoms, 4×4×4 k-mesh, 5 steps): 9 s on 4 vCPUs (AMD EPYC).", "r²SCAN single point with band energies, 3 runs (10 atoms, 4×4×4 k-mesh): from 6 s (bands at 11 k-points) to 9 s (bands at 34 k-points) on 4 vCPUs (AMD EPYC), summing to 23 s.", "r²SCAN+SOC single point with band energies (10 atoms, 4×4×4 k-mesh, bands at 9 k-points): 12 s on 4 vCPUs (AMD EPYC).", "r²SCAN+SOC single point with band energies (10 atoms, 4×4×4 k-mesh, with a search for the band edges over many further k-points): 6 s on 16 vCPUs (AMD EPYC).", "Together these used 6.9 vCPU-minutes."]}}